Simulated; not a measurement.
{"formula": "Mg3Sn(CO3)4", "space_group": "R32", "property": "band gap under pressure", "method": {"name": "r²SCAN, from cells of slightly less and more volume with the shape and atoms relaxed, at 0 K", "program": "dft", "known_error": "In our tests of r²SCAN on nine mostly stiff crystals without moments, the gap's dE/d ln V was on average 1.0 eV from the measured one and its dE/dP 7 meV per GPa, though a soft crystal's error per GPa can be many times that."}, "notes": ["The slopes leave out spin–orbit coupling, which can change them.", "The remaining notes are on the crystal's structure and ground state.", "The gap in r²SCAN is typically 20 to 30% too narrow, by our tests.", "With spin–orbit coupling a gap in r²SCAN is usually too narrow, so it needn't be nearer the real one than the gap without."], "caution": "Some of these results are doubtful; see the notes after them.", "values": {"gap_slope_with_pressure_meV_per_GPa": null, "gap_slope_with_log_volume_eV": null, "least_direct_gap_slope_with_log_volume_eV": null, "hydrostatic_bulk_modulus_GPa": 100}, "structure": {"cell": {"a": 9.58, "c": 7.885}, "sites": [["Mg", "9d", 0.5465, 0, 0], ["Sn", "3a", 0, 0, 0], ["C", "3b", 0, 0, 0.5], ["C", "9e", 0.4536, 0, 0.5], ["O", "9e", 0.5884, 0, 0.5], ["O", "9e", 0.8655, 0, 0.5], ["O", "18f", 0.0113, 0.2122, 0.1902]], "relaxed_in": "r²SCAN", "starting_structure": "a calculated one from the Alexandria database"}, "ground_state": {"method": "r²SCAN", "program": "dft", "energy_above_hull_meV_per_atom": 59, "band_gap_eV": 4.36, "band_gap_with_spin_orbit_eV": 4.18, "magnetic_order": "none"}, "notes_on_the_results": {"notes": ["With 2% less and more volume (steps of 0.02 in ln V), and the shape and atoms relaxed, the pressure changes by +2.09 and −1.91 GPa, which is a bulk modulus of 100 GPa. Each 1% of volume changes a by 0.20% and c by 0.61%.", "The r²SCAN gap changes by −26 meV when squeezed and by +18 meV when stretched. Those make no single slope. The squeezed side alone gives a dE/d ln V of 1.30 eV and the stretched side 0.88, and neither counts as a result.", "The least direct gap changes by −26 meV when squeezed and by +17 meV when stretched. Those make no single slope. The squeezed side alone gives a dE/d ln V of 1.29 eV and the stretched side 0.87, and neither counts as a result."]}, "run_times": {"this_property": ["r²SCAN relaxation in a fixed cell, 5 runs (20 atoms, 176 k-points): from 9 s (1 step) to 17 s (6 steps) on 16 vCPUs (AMD EPYC), summing to 68 s.", "r²SCAN single point with band energies, 3 runs (20 atoms, 54 k-points, bands at 34 k-points): 14 s each on 4 vCPUs (AMD EPYC), summing to 42 s.", "Together these used 21 vCPU-minutes."]}}